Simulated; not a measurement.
{"formula": "HfTaCAs", "space_group": "P-3m1", "property": "optical response and colour of a metal", "method": {"name": "r²SCAN", "program": "dft", "known_error": "In our tests on 21 metals, its reflectance near 633 nm missed the measured one by 4 percentage points in the median, but by 19 to 28 in copper, TiN and AuAl₂, and in an earlier test by 38 in VN."}, "notes": ["The spectrum is that of independent particles, without local fields or spin–orbit coupling. The free electrons' damping isn't calculated, but taken as 0.1 eV. The transitions between bands are smeared by 0.1 eV, and their lifetimes, which would smooth peaks and dips, are left out.", "A reflectance is a flat surface's at normal incidence, and the colour is that of its mirror reflection in daylight. They and ε are means over polarisations. The film is free-standing and has that mean ε, and the sunlight is AM1.5G. The sphere is far smaller than the wavelength, and a value for a range is a mean over photon energy. The dip is the lowest clear local minimum from 390 to 750 nm, and its place is only rough.", "The lowest plasmon is taken as the first energy at which ε₁ rises through zero with an ε₂ under 2, or under 5 if that zero is sharp. The strongest peak of energy loss can lie far higher. Over 8 eV ε₁ often grazes zero, so the plasmon can be many eV wide, and another zero could have counted. Its energy hasn't been tested against measurement."], "structure": {"cell": {"a": 3.368, "c": 12.135}, "sites": [["Hf", "2d", "1/3", "2/3", 0.1015], ["Ta", "2d", "1/3", "2/3", 0.4083], ["C", "1a", 0, 0, 0], ["C", "1b", 0, 0, 0.5], ["As", "2d", "1/3", "2/3", 0.7399]], "relaxed_in": "r²SCAN", "starting_structure": "a calculated one from the Open Quantum Materials Database"}, "values": {"unscreened_plasma_energy_of_free_electrons_eV": 3.21, "least_unscreened_plasma_energy_over_polarisations_eV": 3.16, "polarisation_of_plasmon_and_onset": "none, as they are those of the mean ε", "lowest_plasmon_eV": 21.07, "interband_onset_eV": null, "reflectance_percent": {"450 nm": 41, "550 nm": 48, "633 nm": 53, "650 nm": 54}, "permittivity_at_633_nm": {"ε1": -0.35, "ε2": 19}, "dip_in_reflectance": {"wavelength_nm": 430, "reflectance_percent": 40}, "interband_ε2": {"0.5 eV": 55, "0.75 eV": 54, "1 eV": 39, "1.25 eV": 33, "1.5 eV": 25, "2 eV": 18, "3 eV": 13, "5 eV": 11}, "plasmonic_quality_−ε1/ε2_at_633_nm": 0.02, "colour_CIELAB": {"L*": 75, "a*": 2, "b*": 8, "C*": 8}, "sunlight_absorbed_by_an_opaque_piece_percent": 45, "daylight_through_a_10_nm_film_percent": 29, "width_of_hyperbolic_range_eV": 0.0, "absorption_of_a_small_sphere_in_water_um2_per_um3": {"400 to 700 nm": 15, "700 to 1350 nm": 5.0}, "mean_interband_ε2_from_800_to_2500_nm": 41}, "ground_state": {"method": "r²SCAN", "program": "dft", "energy_above_hull_meV_per_atom": 0, "magnetic_order": "none"}, "notes_on_the_results": {"notes": ["The mean ε₁ first rises through zero at 0.41 eV, but with an ε₂ of 66 that is too damped to count as a plasmon. The lowest zero that is sharp, or has little loss, is the plasmon at 21.07 eV.", "Up to 8 eV, the mean ε₂ of the transitions between bands has local peaks of 56 at 0.6 eV and 16 at 3.9 eV. It is already over 1 at 0.3 eV, the lowest energy that is looked at, so no onset is given. A clear window, in which it stays under 1 just above the plasmon, is looked for only where the plasmon lies under 5 eV.", "At 633 nm, by axis, ε is −1.8 + 18i across c and 2.5 + 20i along c. Depending on the polarisation, it reflects 54% across c and 52% along c, a contrast of 2 points.", "The absorption of a small sphere of it in water has no strong, clear peak between 0.5 and 5 eV, but rises to 42 μm² per μm³ by 5 eV. The sphere's plasmon needs ε₁ near −3.5 and a small ε₂.", "From 0.84 eV to 2.25 eV, ε₁ is negative for one polarisation and positive for another, and that is the widest of several such stretches. But to count as hyperbolic it has to be larger in size than ε₂ in both, and no such range is 0.05 eV wide. Within that stretch it comes nearest at 1.44 eV, where ε is −3.4 + 27i across c and 3.6 + 27i along c."]}, "run_times": {"this_property": ["r²SCAN single point with independent-particle optics (8 atoms, 676 k-points, 116 bands, k·p interpolation between the k-points): 46 s on 4 vCPUs (AMD EPYC)."]}}